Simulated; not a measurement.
{"formula": "Cs2RbCd2Br7", "space_group": "I4/mmm", "property": "relaxed structure and formation energy", "method": {"name": "r²SCAN+rVV10", "program": "dft"}, "notes": ["A learned potential took the relaxation's first steps, and DFT finished it. No distortion of lower symmetry was looked for, except any that an order of spins or orbitals brings, so the crystal may be unstable against one.", "The hull is built from a list of measured and predicted phases of these elements, in the same method. Most of those were relaxed by a learned potential and then loosely by DFT, which in a few left the potential's cell as it was.", "A label such as Br1 counts that element's sites, in the structure's order.", "The formation energy is relative to bcc Cs, bcc Rb, hcp Cd and solid Br₂.", "Our list of phases has no other structure of this formula, so none was compared.", "The gap of a halide in r²SCAN+rVV10 is typically 25 to 35% too narrow, by our tests."], "structure": {"cell": {"a": 5.484, "c": 28.258}, "sites": [["Cs", "4e", 0, 0, 0.179], ["Rb", "2a", 0, 0, 0], ["Cd", "4e", 0, 0, 0.4014], ["Br", "2b", 0, 0, 0.5], ["Br", "4e", 0, 0, 0.3057], ["Br", "8g", 0, 0.5, 0.0913]], "relaxed_in": "r²SCAN+rVV10", "before_relaxation": {"source": "a calculated one from the Alexandria database", "space_group": "I4/mmm", "cell": {"a": 5.626, "c": 28.782}, "sites": [["Cs", "4e", 0, 0, 0.1788], ["Rb", "2a", 0, 0, 0], ["Cd", "4e", 0, 0, 0.4016], ["Br", "2b", 0, 0, 0.5], ["Br", "4e", 0, 0, 0.3068], ["Br", "8g", 0, 0.5, 0.0917]]}}, "values": {"formation_energy_eV_per_atom": -1.559, "energy_above_hull_meV_per_atom": 22, "cohesive_energy_eV_per_atom": 2.84, "band_gap_eV": 2.15, "gap_is_direct": false, "least_direct_gap_eV": 2.56, "density_g_per_cm3": 4.44, "volume_Å3_per_atom": 35.42, "magnetic_order": "none", "dimensions_of_bonding": 3, "is_polar": false, "nearest_neighbours_Å": {"Cd–Br": 2.7, "Cs–Br": 3.58, "Rb–Br": 3.76}, "neighbours": {"Cs": "9 Br (1 at 3.58, 4 at 3.70 and 4 at 3.90 Å)", "Rb": "12 Br (8 at 3.76 and 4 at 3.88 Å) [RbBr₁₂ cuboctahedron]", "Cd": "6 Br (1 at 2.70, 4 at 2.75 and 1 at 2.79 Å) [CdBr₆ octahedron, angles 86 to 94°]", "Br1": "2 Cd at 2.79 Å (180° apart) and 4 Rb at 3.88 Å", "Br2": "1 Cd at 2.70 Å and 5 Cs (1 at 3.58 and 4 at 3.90 Å)", "Br3": "2 Cd at 2.75 Å (171° apart), 2 Cs at 3.70 Å and 2 Rb at 3.76 Å"}, "lowest_mixture_of_other_formulas": [{"formula": "CsCdBr3", "space_group": "P6_3/mmc", "share_of_atoms": 0.729, "formation_energy_eV_per_atom": -1.498, "structure_is_from": "the Materials Project"}, {"formula": "Rb4CdBr6", "space_group": "R-3c", "share_of_atoms": 0.229, "formation_energy_eV_per_atom": -1.758, "structure_is_from": "the Materials Project"}, {"formula": "CsBr", "space_group": "Pm-3m", "share_of_atoms": 0.042, "formation_energy_eV_per_atom": -2.06, "structure_is_from": "the Materials Project"}], "energy_above_that_mixture_meV_per_atom": 22}, "notes_on_the_results": {"notes": ["Through its 6 Br, Cd shares corners with 5 Cd (Cd–Br–Cd 171 to 180°). That count leaves out Cs and Rb.", "No moments survive from a start with parallel spins.", "The band gap is indirect, from a point near k = (0.4, 0.4, 0) to Γ. The least direct gap lies at Γ. Here k is in the reciprocal axes of the conventional cell."], "on_the_method": {"known_error": "On compounds with a large volume per atom in our tests, it missed measured formation enthalpies by 0.06 eV per atom and volumes by 1.7% on average. Its competing phases and elements may have used any of our builds. Put on one zero, their energies agreed within 0.13 meV per atom in nine of ten, but about one magnetic run in fifty ended in another state."}}, "run_times": {"relaxation_and_ground_state": ["The learned potential PET-MAD, first guess at the structure, which DFT may not use (12 atoms): 10 s on 4 vCPUs (AMD EPYC).", "r²SCAN+rVV10 single point (12 atoms, 25 k-points, spin-polarised): 11 s on 4 vCPUs (Intel Xeon).", "r²SCAN+rVV10 relaxation (12 atoms, 25 k-points, 6 steps): 19 s on 4 vCPUs (Intel Xeon).", "r²SCAN+rVV10 relaxation (12 atoms, 100 k-points, 2 steps): 7 s on 16 vCPUs (Intel Xeon).", "r²SCAN+rVV10 single point with band energies (12 atoms, 25 k-points, bands at 30 k-points): 10 s on 16 vCPUs (Intel Xeon).", "r²SCAN+rVV10 single point with band energies (12 atoms, 25 k-points, bands at 10 k-points): 10 s on 4 vCPUs (Intel Xeon).", "Together these used 7.9 vCPU-minutes."]}}